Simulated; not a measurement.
{"formula": "Eu4Bi2O", "space_group": "I4/mmm", "property": "magnetic ordering temperature, exchange couplings and magnons", "method": {"name": "r²SCAN+U (U = 5.4 eV on Eu) linear response, with a classical Monte Carlo", "program": "The DFT code and UppASD 6.0.2"}, "notes": ["These values belong to the calculated collinear order, which may well not be the real one, and another order would have others.", "The spins are turned slightly, with all the electrons free to relax, and the energy is mapped on E = −Σ J e·e over pairs of unit vectors, so a positive J favours parallel spins.", "The model leaves out anisotropy, which can hold a collinear order against a small gain.", "The Curie–Weiss temperature is much rougher than an ordering temperature, and can have the wrong sign where couplings compete.", "A coupling's neighbours are the number of such pairs that an atom of its first site has, on average.", "An element's sites are numbered as they come in the structure.", "The values leave out spin–orbit coupling.", "The remaining notes are on the crystal's structure and ground state.", "r²SCAN can make the volume of a compound of divalent Eu 5% too small."], "caution": "Some of these results are doubtful; see the notes after them.", "structure": {"cell": {"a": 4.887, "c": 16.964}, "sites": [["Eu", "4c", 0, 0.5, 0], ["Eu", "4e", 0, 0, 0.1639], ["Bi", "4e", 0, 0, 0.3603], ["O", "2a", 0, 0, 0]], "relaxed_in": "r²SCAN+rVV10", "starting_structure": "a calculated one from the Materials Project"}, "values": {"curie_temperature_K": null, "mean_field_temperature_K": null, "curie_weiss_temperature_K": 38, "model_keeps_the_order": false, "magnon_bandwidth_meV": null, "mean_spins_with_what_they_induce_μB": {"Eu1": 6.99, "Eu2": 7.0}, "chief_couplings": [{"pair": "Eu1–Eu1", "distance_Å": 3.46, "neighbours": 4, "J_meV": 4.97}, {"pair": "Eu1–Eu1", "distance_Å": 4.89, "neighbours": 2, "J_meV": 0.57}, {"pair": "Eu1–Eu1", "distance_Å": 4.89, "neighbours": 2, "J_meV": 0.19}, {"pair": "Eu1–Eu2", "distance_Å": 3.7, "neighbours": 4, "J_meV": 2.52}, {"pair": "Eu1–Eu2", "distance_Å": 6.13, "neighbours": 8, "J_meV": -0.38}, {"pair": "Eu1–Eu2", "distance_Å": 6.2, "neighbours": 4, "J_meV": -0.92}, {"pair": "Eu2–Eu2", "distance_Å": 6.91, "neighbours": 4, "J_meV": -1.9}]}, "ground_state": {"method": "r²SCAN+rVV10", "program": "dft", "energy_above_hull_meV_per_atom": 0, "magnetic_order": "ferromagnetic", "kind_of_order_is_decided_in_this_method": false}, "notes_on_the_results": {"notes": ["Europium's couplings are weak, so they can be sensitive to the PAW data, to the U, and to the orbitals on which that acts, which here are orthogonalised pseudo-atomic ones.", "In this calculation it is a metal.", "All of one atom's couplings add up to: Eu1 +24.3, Eu2 −4.79 meV. The model fades them out between 12 and 24 Å, and each sum is of the faded ones, though the chief couplings are given whole.", "Cooled in UppASD, the model ends in a spiral or canted state, 4.7 meV per spin below this order. That gain is 49.3% of the cooled state's energy. In that state the Eu1–Eu2 pairs at 6.20 Å that are parallel in this order have a mean cosine of −0.49, and the Eu2–Eu2 pairs at 6.91 Å that are parallel in this order have a mean cosine of −0.44.", "In a classical Monte Carlo (UppASD) the cooled state orders at 62 K, against 100 K in mean field. Since that state isn't the collinear order that was calculated, neither of its temperatures is given as a value. Couplings from small turns may not hold so far from the calculated order, so they suggest only that turning some spins would lower it.", "The response is on a k-mesh of 512 points, with a smearing of 0.1 eV. The DFT code warned that this smearing is too wide for a gap on that mesh, so the couplings may be far from those at 0 K.", "A metal's distant couplings converge slowly. In our test on 142 metals of up to 16 atoms, by the force theorem, a k-mesh 1.5 times as fine, with the couplings faded out by 36 Å, changed the mean-field temperature by a median 1%. It changed those stiffnesses and magnon speeds that we would give as values by a median 3%, and one in ten by over 14%, and it reversed the order's stability against small turns in 9 of the metals.", "The remaining notes are on the crystal's structure and ground state.", "The magnetic order is undecided, since the lowest states are too close to rank with confidence.", "r²SCAN puts europium's filled 4f states too high, which often closes a gap, and then makes its magnetic order unreliable. In that functional the crystal's electrons nearly fill whole bands, so the real one may well be a semiconductor.", "r²SCAN+rVV10 can choose the wrong magnetic order in a metal."]}, "run_times": {"this_property": ["r²SCAN+U single point (7 atoms, 72 k-points, spin-polarised, light settings): 11 s on 4 vCPUs (AMD EPYC).", "r²SCAN+U single point with exchange couplings (7 atoms, 512 k-points, spin-polarised): 14 min on 16 vCPUs (Intel Xeon).", "UppASD, classical Heisenberg Monte Carlo temperature scan with the model's ground state (4 spins and 2,285 couplings per cell, supercells of some thousands of spins): 11 min on 2 vCPUs (Intel Xeon).", "Together these used 4.1 vCPU-hours."]}}